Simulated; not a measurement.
{"formula": "Ir2S3", "space_group": "R-3c", "property": "phonon spectrum", "method": {"name": "harmonic phonons by finite displacements in r²SCAN", "program": "The DFT code for the forces and phonopy 4.13 for the interpolation, with our own scripts for the force constants and sums", "known_error": "In our tests of r²SCAN on insulators without moments, the highest optical frequency at Γ, without any longitudinal shift, was typically 1.3% from the measured one (91 crystals) and the entropy at 298 K 1.2% (62), with nine in ten within about 6 and 4%, but one soft polar mode was 30% too low."}, "notes": ["The force constants are from frozen waves at 4 distinct wavevectors, on a superlattice that is at least 11 Å across.", "The LO–TO splitting is from Born charges and ε∞ found by perturbation theory with r²SCAN.", "The sums over the modes are given whether or not the crystal survives to each temperature, and leave out anharmonicity and thermal expansion.", "An instability between the calculated wavevectors could be missed, as could a weak one to a uniform strain.", "The Debye temperature is that of a Debye spectrum with the same mean frequency, and can lie far from the usual one, which rests on the sound waves.", "The dispersion's lines are in the reciprocal axes of the conventional cell, and run from Γ up to the wave that doubles the primitive cell. A point with * is interpolated, which is least sure for the lowest branches, and can make a real mode imaginary. At ζ = 0 the longitudinal modes have their shift for that direction.", "Wavevectors q are in the reciprocal axes of the conventional cell.", "The values leave out spin–orbit coupling.", "The remaining notes are on the crystal's structure and ground state.", "The gap in r²SCAN is typically 20 to 30% too narrow, by our tests."], "structure": {"cell": {"a": 5.999, "c": 15.771}, "sites": [["Ir", "12c", 0, 0, 0.1483], ["S", "18e", 0.2969, 0, 0.25]], "relaxed_in": "r²SCAN", "starting_structure": "a calculated one from the Materials Project"}, "values": {"has_imaginary_modes": false, "highest_frequency_cm-1": 461, "optical_frequencies_at_gamma_cm-1": [137, 141, 141, 156, 156, 176, 182, 186, 186, 303, 303, 324, 330, 330, 352, 358, 370, 370, 375, 375, 376, 398, 398, 405, 405, 440, 461], "frequencies_at_zone_boundary_cm-1": {"q = (0, 1/2, 1)": [87, 99, 116, 118, 129, 134, 134, 134, 147, 166, 176, 183, 302, 313, 316, 320, 339, 344, 364, 367, 370, 379, 385, 392, 399, 400, 425, 437, 440, 442], "q = (1/2, 0, 1/2)": [94, 94, 105, 105, 138, 138, 147, 147, 172, 172, 177, 177, 315, 315, 333, 333, 342, 342, 354, 354, 370, 370, 376, 376, 397, 397, 422, 422, 430, 430], "q = (0, 0, 3/2)": [101, 101, 101, 101, 118, 118, 166, 166, 172, 172, 172, 172, 325, 325, 325, 325, 333, 333, 369, 369, 369, 369, 385, 385, 399, 399, 399, 399, 436, 436]}, "dispersion_cm-1": {"(ζ, 0, 0)": {"ζ = 0": [0, 0, 0, 137, 141, 141, 156, 156, 176, 182, 186, 186, 303, 303, 324, 330, 332, 352, 358, 370, 370, 375, 376, 376, 398, 404, 405, 405, 440, 461], "ζ = 3/4*": [70, 87, 109, 112, 127, 128, 153, 159, 163, 171, 175, 183, 314, 316, 323, 328, 338, 341, 355, 369, 374, 375, 377, 388, 395, 403, 404, 423, 425, 447], "ζ = 3/2": [87, 99, 116, 118, 129, 134, 134, 134, 147, 166, 176, 183, 302, 313, 316, 320, 339, 344, 364, 367, 370, 379, 385, 392, 399, 400, 425, 437, 440, 442]}, "(ζ, ζ, 0)": {"ζ = 0": [0, 0, 0, 137, 141, 141, 156, 156, 176, 182, 186, 186, 303, 303, 324, 330, 332, 352, 358, 370, 370, 375, 376, 376, 398, 404, 405, 405, 440, 461], "ζ = 1/3*": [96, 98, 112, 115, 127, 134, 143, 144, 159, 164, 176, 181, 310, 316, 320, 327, 340, 342, 355, 356, 373, 379, 385, 389, 391, 400, 420, 426, 439, 440], "ζ = 1/2": [87, 99, 116, 118, 129, 134, 134, 134, 147, 166, 176, 183, 302, 313, 316, 320, 339, 344, 364, 367, 370, 379, 385, 392, 399, 400, 425, 437, 440, 442]}, "(0, 0, ζ)": {"ζ = 0": [0, 0, 0, 137, 141, 141, 156, 156, 176, 182, 186, 186, 303, 303, 326, 330, 330, 352, 362, 370, 370, 375, 375, 376, 398, 398, 405, 405, 440, 461], "ζ = 3/4*": [55, 55, 72, 130, 130, 134, 161, 161, 169, 176, 182, 182, 311, 311, 323, 330, 330, 347, 367, 370, 370, 372, 372, 398, 398, 400, 403, 403, 418, 458], "ζ = 3/2": [101, 101, 101, 101, 118, 118, 166, 166, 172, 172, 172, 172, 325, 325, 325, 325, 333, 333, 369, 369, 369, 369, 385, 385, 399, 399, 399, 399, 436, 436]}}, "density_of_states": {"bin_width_cm-1": 25, "percent_of_modes": [0, 0, 1, 4, 8, 9, 10, 7, 0, 0, 0, 0, 10, 10, 11, 14, 7, 8, 0]}, "mean_frequency_cm-1": 278, "mean_frequency_by_element_cm-1": {"Ir": 156, "S": 359}, "debye_temperature_of_the_mean_frequency_K": 533, "widest_gap_cm-1": 116, "branch_groups": [{"branches": 12, "range_cm-1": [0, 186], "kinetic_energy_percent": {"Ir": 92}}, {"branches": 18, "range_cm-1": [302, 461], "kinetic_energy_percent": {"S": 95}}], "zero_point_energy_meV_per_atom": 51.7, "vibrational_free_energy_meV_per_atom": {"50 K": 51, "100 K": 50, "200 K": 39, "298 K": 19, "600 K": -80, "1000 K": -268}, "vibrational_entropy_J_per_K_mol_atoms": {"50 K": 1.4, "100 K": 5.7, "200 K": 15.1, "298 K": 22.9, "600 K": 38.8, "1000 K": 51.2}, "isochoric_heat_capacity_J_per_K_mol_atoms": {"50 K": 3.5, "100 K": 9.4, "200 K": 17.7, "298 K": 21.1, "600 K": 23.9, "1000 K": 24.6}, "isochoric_specific_heat_at_298_K_J_per_g_K": 0.22, "mean_on_site_force_constant_N_per_m": {"Ir": 329, "S": 253}, "rms_displacement_along_one_axis_at_298_K_Å": {"Ir": 0.052, "S": 0.059}, "rms_displacement_along_one_axis_at_0_K_Å": {"Ir": 0.026, "S": 0.04}, "rms_displacement_by_axis_at_298_K_Å": {"Ir": {"c": 0.054, "perpendicular to c": 0.051}, "S": {"c": 0.061, "perpendicular to c": 0.057}}}, "measured": ["Measured on Ir2S3 (Pbcn): heat capacity 26.122 cal/(mol K) (298 K).", "Measured on Ir2S3 (orthorhombic, Pbcn): standard entropy 97 J/(mol K).", "Measured on Ir2S3 (Pbcn): standard entropy 23.2 cal/(mol K) (298 K)."], "ground_state": {"method": "r²SCAN", "program": "dft", "energy_above_hull_meV_per_atom": 0, "magnetic_order": "none"}, "notes_on_the_results": {"notes": ["The optical frequencies at Γ are without the shift of the longitudinal modes, which takes none above the highest.", "The zone's boundary is listed only where a wave doubles the cell. The softest mode there has 84% of its kinetic energy on Ir and 16% on S, and moves the atoms mostly along c."]}, "run_times": {"this_property": ["r²SCAN single point (10 atoms, 200 k-points): 11 s on 4 vCPUs (AMD EPYC).", "r²SCAN single point, 25 runs: from 8 s (10 atoms, 200 k-points) to 21 s (20 atoms, 100 k-points) on 16 vCPUs (AMD EPYC), summing to 6.5 min.", "r²SCAN DFPT permittivity and Born charges with their ground state (10 atoms, 162 k-points, further k-points of its own for the field's response): 19 s on 16 vCPUs (AMD EPYC).", "phonopy, phonon spectrum and thermal properties from given force constants (10 atoms): 2 s on 4 vCPUs (AMD EPYC).", "phonopy, phonon density of states from given force constants (10 atoms): 2 s on 4 vCPUs (AMD EPYC).", "phonopy, phonon dispersion from given force constants (10 atoms): 1 s on 4 vCPUs (AMD EPYC).", "Together these used 1.8 vCPU-hours."]}}